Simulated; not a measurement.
{"stack_from_the_bottom_up": "Cu(111) | about 3 Si atoms per nm² | Cu(111)", "subject": "The electrical resistance and the adhesion of a join that holds foreign atoms, such as an etch, a precursor or the air leaves, as at the floor of a via in a chip's wiring.", "series": ["Conductors on both sides of about 3 Si atoms per nm² (what changes is the conductor)", "Si between two crystals of Cu(111) (what changes is its amount)", "About 3 foreign atoms per nm² between two crystals of Cu(111) (what changes is their element)"], "method": {"structure": "Plane-wave PAW r²SCAN in our DFT code, at 0 K, with a smooth cutoff centred on 450 eV and no spin–orbit coupling. The slab has 120 atoms and 66 Å², with vacuum beyond it and a dipole correction. Its crystals share one plane lattice, at which each bulk was relaxed along the normal. Each lead's outer planes keep that bulk's spacing, and the upper ones move as one block. The rest was relaxed with 12 k-points in the plane and 0.2 eV of Gaussian smearing, without spin.", "search": "The learned potentials PET-MAD-XS and PET-MAD proposed forms, in 1,035 relaxations and short anneals. Those varied each crystal's translation and twin, the foreign atoms' places, and the number of each lead's atoms at its face (by whole formula units), which come from or go to its bulk. 4 of 4 independent searches ended within 0.01 J/m² of PET-MAD's lowest. r²SCAN relaxed 13 forms, and the lowest that kept both leads' crystals whole is given. The faces, their orientation and the repeat were chosen, and the foreign atoms were kept at the join and from forming a gas's molecules, so their loss wasn't tried.", "resistance": "Landauer transmission at zero bias between two semi-infinite perfect crystals, from plane-wave PAW DFT in our DFT code, in r²SCAN, PBEsol and LAK (the meta-GGA of Lebeda, Aschebrock and Kümmel), all on one structure. The junction's potential comes from a slab of 240 atoms, with about 15 Å or more of each crystal, k-points that span 38 Å or more, a Gaussian smearing of 0.1 eV and no search for lower electronic states. Each crystal's potential comes from a bulk run of its own. The plane waves fade out smoothly around 450 eV in r²SCAN, 360 eV in PBEsol and 570 eV in LAK. The conductance per area, G, is averaged over the electrons' energies at 300 K, with the atoms at rest, and is summed over 74 inequivalent k-points in r²SCAN, on a fixed mesh of 12×12. With G₁ and G₂ the perfect crystals' ballistic conductances, the specific resistance is 1/G − (1/G₁ + 1/G₂)/2, a formula that takes the arriving electrons' directions to be randomised. 1 fΩ m² is 10⁻¹⁵ Ω m².", "adhesion": "The work of separation is the least that was found for a cut at the join, with the foreign atoms free to take any place on either face, so a fast crack may need more. The leads' atoms only relax after each such move, though that can rebuild a face. None comes from or goes to the bulk on parting, so the faces keep any vacancies of the join. The potentials relaxed 697 partings, and r²SCAN their best 6. Those came from two independent searches, whose works agreed within 0.01 J/m². They tried other places for the foreign atoms only in cuts that ran among them or within about a plane of the nearest, though then from any depth, and only relaxed the other cuts. Each half keeps the stack's plane lattice, and was shaken and relaxed by r²SCAN, with no other search for reconstructions. The energies are single points with 28 k-points and 0.15 eV of smearing, extrapolated to none, each with a search for lower electronic states, which tries other magnetic orders in r²SCAN only. PBEsol and RPBE use r²SCAN's structures, scaled evenly to their own mean volume of the two leads."}, "checks_and_errors": {"resistance": "This method missed its lab check. On sharp joins of 27 pairs of elemental metals, the main method differed from the resistances measured in cold, mostly sputtered multilayers by a factor of 1.8 on average, with 16 too high, and several off by over threefold. A magnet counted by a quarter of the sum of its two spins' resistances. Without the 4 pairs that mix most in those samples the mean factor was 1.6. Where two pairs' measurements differ by over 75%, it ordered them rightly 83% of the time. Through a layer of h-BN it was many orders of magnitude under the one measurement, whose transferred sheet may not have been in clean contact. We found no usable measurement for a conducting liner, a residue or a compound's join. As a second code, SIESTA with TBtrans repeated 88 of our smaller junctions in PBEsol, on the same structures and by the same formula. Of those, 53 had a liner or residue, and 81 were drawn at random. It gave no result on 2 more. It hadn't finished 2 more. Our DFT code's whole resistance differed from SIESTA's by a median 1.9%, and by at most 17%.", "adhesion": "Works of adhesion missed our lab check, on 12 similar pairs, nearly all with Cu. Clean cells at 0 K differed from the measurements, most of which were made hot, by 99% of their size on average (10 too high).", "our_tests_of_these_stacks": "In 12 stacks, longer leads with refined k-points moved the resistance by under 4%, but by 9% through graphene. In eight, denser k-points moved the work by under 1%. The structure is far less sure. Nearly tied forms have differed twofold in resistance. In ten such joins a repeat of 1.6 to 2 times the area, with nearly the same amount, changed the resistance by a median 11% and by up to 33%. It changed the work by a median 11% and by up to 43%, except that the weakest join's doubled. Those changes include any misses of the searches. In 12 drawn at random, a search of twice the effort from another seed ended over 0.01 J/m² lower twice and higher twice, by up to 0.09 J/m² (about 4% of a typical work). ", "limits": "A join with foreign atoms is in the lowest form that was found with the conductors' faces free to rearrange, and not as a process would leave it. Leads of one conductor are aligned or twinned, so their clean join has no ordinary grain boundary and little or no resistance, whereas two conductors' has its own. The repeat is too small for wide islands. Semilocal functionals can make an oxide or a halide conduct too well."}, "layers_in_r²SCAN": {"lower Cu": {"crystal": "fcc", "surface_cells": 12, "principal_strains_in_the_plane_percent": [0.0, 0.0], "strain_along_the_normal_percent": 0.0}, "Si": {"atoms": {"Si": 2}, "atoms_per_nm2": 3.0, "range_of_their_heights_A": 0.0}, "upper Cu": {"crystal": "fcc", "surface_cells": 12, "principal_strains_in_the_plane_percent": [0.0, 0.0], "strain_along_the_normal_percent": 0.0, "least_angle_between_its_closest_rows_and_those_of_the_crystal_below_deg": 0, "orientation": "the lower lead's, turned by 180° about the normal"}, "the_conductor's_atoms_at_the_join_beyond_two_perfect_faces": -2}, "resistance": {"by_method": {"r²SCAN": {"specific_resistance_fOhm_m2": 0.135, "conductance_per_fOhm_m2": 0.9698, "perfect_crystal's_ballistic_conductance_per_fOhm_m2": 1.12, "percent_of_channels_reflected": 13.1, "change_in_the_resistance_on_every_other_k_point_percent": 0.7}, "PBEsol": {"specific_resistance_fOhm_m2": 0.127, "conductance_per_fOhm_m2": 0.9762, "perfect_crystal's_ballistic_conductance_per_fOhm_m2": 1.11, "percent_of_channels_reflected": 12.4, "change_in_the_resistance_on_every_other_k_point_percent": 0.1}, "LAK": {"specific_resistance_fOhm_m2": 0.147, "conductance_per_fOhm_m2": 0.96, "perfect_crystal's_ballistic_conductance_per_fOhm_m2": 1.12, "percent_of_channels_reflected": 14.1, "change_in_the_resistance_on_every_other_k_point_percent": -1.0}}, "range_across_methods_as_percent_of_their_mean": 14.3, "what_it_adds_to_a_via_of_10_by_10_nm_in_r²SCAN_ohm": 1.35}, "adhesion": {"the weakest cut": {"work_of_separation_J_m2": {"r²SCAN": 2.9, "PBEsol": 3.07, "RPBE": 2.08}, "Si_atoms_on_each_half": {"lower": 2, "upper": 0}, "outer_layers_of_each_relaxed_half_ending_at_its_face": {"lower": "12 Cu / 12 Cu / 10 Cu + 2 Si", "upper": "12 Cu / 12 Cu / 12 Cu"}, "work_functions_of_the_parted_faces_in_r²SCAN_eV": {"lower half": 4.85, "upper half": 4.83}}}, "other_low_forms": [{"upper_lead's_orientation": "turned by 180° about the normal from the given form's", "r²SCAN_energy_over_the_given_form_J_m2": 0.003, "r²SCAN_specific_resistance_fOhm_m2": 0.156}, {"r²SCAN_energy_over_the_given_form_J_m2": 0.003, "r²SCAN_specific_resistance_fOhm_m2": 0.14}], "bonds_and_charges_in_r²SCAN": {"Si": {"its_atoms": {"Si": {"atoms": 2, "mean_bader_charge_e": 0.08}}, "their_neighbours": {"Si-Cu": {"shortest_A": 2.52, "within_2.92_A": {"for_each_atom": 12.0, "mean_A": 2.52}}}, "the_leads'_atoms_within_its_range_of_heights": {"Cu": {"atoms": 1, "mean_bader_charge_e": -0.01}}, "the_leads'_atoms_that_it_touches_beyond_that_range": {"Cu": {"atoms": 19, "mean_bader_charge_e": -0.01}}}, "the leads' deeper relaxed planes": {"lower Cu": {"Cu": {"atoms": 24, "mean_bader_charge_e": 0.0}}, "upper Cu": {"Cu": {"atoms": 18, "mean_bader_charge_e": 0.0}}}, "net_bader_charge_e_per_nm2": {"Si": 0.2}}, "notes": ["From the bottom up, the repeat's layers of atoms around the Si are 12 Cu / 12 Cu / 10 Cu + 2 Si / 12 Cu / 12 Cu, with 2.1, 2.1, 2.1 and 2.1 Å between their mean heights. The plane there that the fewest bonds between the leads' atoms cross has 83% as many as in the lower crystal, counting a bond as fading from 2.6 to 2.91 Å."], "structure": {"about": "The relaxed slab. Its first 24 atoms and its next 24 are perfect crystal, which the lower and the upper lead continue.", "cell_A": [[8.7585, 0.0, 0.0], [-4.3793, 7.5851, 0.0], [0.0, 0.0, 32.0]], "atoms_A": [["Cu", -2.92, 5.057, 8.564], ["Cu", 1.46, 0.0, 8.564], ["Cu", 1.46, 2.528, 8.564], ["Cu", 1.46, 5.057, 8.564], ["Cu", 5.839, 0.0, 8.564], ["Cu", 5.839, 2.528, 8.564], ["Cu", -0.73, 3.793, 8.564], ["Cu", -0.73, 6.321, 8.564], ["Cu", 3.649, 1.264, 8.564], ["Cu", 3.649, 3.793, 8.564], ["Cu", 3.649, 6.321, 8.564], ["Cu", -0.73, 1.264, 8.564], ["Cu", -3.649, 6.321, 6.5], ["Cu", 0.73, 1.264, 6.5], ["Cu", 0.73, 3.793, 6.5], ["Cu", 0.73, 6.321, 6.5], ["Cu", 5.109, 1.264, 6.5], ["Cu", 5.109, 3.793, 6.5], ["Cu", -1.46, 5.057, 6.5], ["Cu", 2.92, 0.0, 6.5], ["Cu", 2.92, 2.528, 6.5], ["Cu", 2.92, 5.057, 6.5], ["Cu", 7.299, 0.0, 6.5], ["Cu", -1.46, 2.528, 6.5], ["Cu", -0.004, 5.059, 23.003], ["Cu", -0.004, 2.53, 23.003], ["Cu", -0.004, 0.002, 23.003], ["Cu", 4.375, 5.059, 23.003], ["Cu", 4.375, 2.53, 23.003], ["Cu", 4.375, 0.002, 23.003], ["Cu", -2.194, 6.323, 23.003], ["Cu", -2.194, 3.794, 23.003], ["Cu", 6.565, 1.266, 23.003], ["Cu", 2.186, 6.323, 23.003], ["Cu", 2.186, 3.794, 23.003], ["Cu", 2.186, 1.266, 23.003], ["Cu", -0.734, 6.323, 25.068], ["Cu", -0.734, 3.794, 25.068], ["Cu", -0.734, 1.266, 25.068], ["Cu", 3.646, 6.323, 25.068], ["Cu", 3.646, 3.794, 25.068], ["Cu", 3.646, 1.266, 25.068], ["Cu", 1.456, 0.002, 25.068], ["Cu", -2.923, 5.059, 25.068], ["Cu", 5.835, 2.53, 25.068], ["Cu", 5.835, 0.002, 25.068], ["Cu", 1.456, 5.059, 25.068], ["Cu", 1.456, 2.53, 25.068], ["Cu", 2.206, 1.255, 16.817], ["Cu", -0.717, 3.782, 14.736], ["Cu", -0.748, 6.321, 14.751], ["Cu", 3.662, 1.276, 14.736], ["Cu", 3.662, 3.782, 14.736], ["Cu", 3.631, 6.322, 14.75], ["Cu", 1.464, -0.001, 14.761], ["Cu", 1.472, 2.529, 14.745], ["Cu", 1.464, 5.059, 14.761], ["Cu", -0.717, 1.276, 14.736], ["Cu", 5.852, 2.529, 14.745], ["Cu", -2.916, 5.059, 14.761], ["Cu", -1.453, 2.529, 12.676], ["Cu", -1.454, 5.058, 12.683], ["Cu", 2.925, 0.0, 12.683], ["Cu", 2.927, 2.529, 12.676], ["Cu", 2.925, 5.058, 12.683], ["Cu", 7.305, 0.0, 12.683], ["Cu", 0.741, 1.262, 12.685], ["Cu", 0.741, 3.796, 12.685], ["Cu", 0.735, 6.321, 12.693], ["Cu", 5.121, 1.262, 12.685], ["Cu", 5.12, 3.796, 12.685], ["Cu", -3.644, 6.321, 12.693], ["Cu", -2.185, 3.794, 10.619], ["Cu", -2.187, 6.321, 10.619], ["Cu", 2.194, 1.263, 10.619], ["Cu", 2.194, 3.794, 10.619], ["Cu", 2.192, 6.321, 10.619], ["Cu", 6.573, 1.263, 10.619], ["Cu", 0.006, 2.529, 10.623], ["Cu", 0.004, 5.058, 10.622], ["Cu", 4.384, -0.001, 10.622], ["Cu", 4.385, 2.528, 10.623], ["Cu", 4.383, 5.058, 10.622], ["Cu", 0.004, -0.001, 10.622], ["Cu", 4.385, -0.008, 16.815], ["Cu", -2.173, 3.803, 16.817], ["Cu", 6.585, 1.256, 16.817], ["Cu", 2.206, 3.803, 16.817], ["Cu", 0.017, 2.529, 16.816], ["Cu", 0.006, -0.008, 16.815], ["Cu", 4.385, 5.066, 16.815], ["Cu", 4.396, 2.529, 16.816], ["Cu", 5.843, -0.001, 14.761], ["Cu", 0.006, 5.066, 16.815], ["Cu", 1.476, 2.529, 18.888], ["Cu", 1.466, -0.002, 18.874], ["Cu", -2.913, 5.061, 18.873], ["Cu", 5.856, 2.529, 18.888], ["Cu", 5.845, -0.002, 18.873], ["Cu", 1.466, 5.061, 18.873], ["Cu", -0.713, 3.783, 18.897], ["Cu", -0.713, 1.276, 18.897], ["Cu", 3.634, 6.322, 18.883], ["Cu", 3.666, 3.783, 18.897], ["Cu", 3.667, 1.276, 18.897], ["Cu", -0.746, 6.322, 18.883], ["Cu", 0.737, 3.796, 20.946], ["Cu", 0.737, 1.263, 20.946], ["Cu", -3.648, 6.322, 20.941], ["Cu", 5.116, 3.796, 20.946], ["Cu", 5.116, 1.263, 20.946], ["Cu", 0.731, 6.322, 20.94], ["Cu", -1.458, 5.058, 20.948], ["Cu", -1.456, 2.53, 20.953], ["Cu", 7.301, 0.001, 20.948], ["Cu", 2.922, 5.058, 20.948], ["Cu", 2.923, 2.53, 20.953], ["Cu", 2.922, 0.001, 20.948], ["Si", -2.186, 6.322, 16.817], ["Si", 2.194, 6.322, 16.817]]}, "run_times": ["r²SCAN relaxation of a bulk crystal, in our DFT code (1 atoms): 5 s on 8 vCPUs (AMD EPYC).", "r²SCAN relaxation of the bulk crystals on their common plane lattice, in our DFT code (1 atoms): 6 s on 8 vCPUs (AMD EPYC).", "search for the stack's forms with the learned potentials PET-MAD-XS and PET-MAD, 4 runs (120 atoms): 1,432 to 2,441 s each on 16 vCPUs (AMD EPYC, Intel Xeon).", "r²SCAN relaxation of the stack, in our DFT code, 13 runs (118 to 120 atoms): 177 to 717 s each on 16 vCPUs (AMD EPYC, AMD EPYC 9755, AMD EPYC 9R45, Intel Xeon 6975P-C, Intel Xeon Platinum 8488C).", "r²SCAN single point of a strained bulk crystal, in our DFT code (1 atoms): 15 s on 8 vCPUs (AMD EPYC).", "r²SCAN single point, in our DFT code, 3 runs (120 atoms): 784 to 1,466 s each on 32 vCPUs (AMD EPYC, AMD EPYC 9755).", "search for the weakest cut with the learned potentials PET-MAD-XS and PET-MAD, 2 runs (120 atoms): 173 to 174 s each on 16 vCPUs (AMD EPYC).", "r²SCAN relaxation of one of the parted halves, in our DFT code, 12 runs (48 to 72 atoms): 54 to 160 s each on 16 vCPUs (AMD EPYC, Intel Xeon).", "r²SCAN single point, in our DFT code, 2 runs (48 to 72 atoms): 609 to 999 s each on 16 vCPUs (AMD EPYC, Intel Xeon).", "PBEsol relaxation of a bulk crystal, in our DFT code (1 atoms): 5 s on 8 vCPUs (AMD EPYC).", "PBEsol single point, in our DFT code, 2 runs (48 to 72 atoms): 265 to 356 s each on 16 vCPUs (Intel Xeon).", "RPBE relaxation of a bulk crystal, in our DFT code (1 atoms): 5 s on 8 vCPUs (AMD EPYC).", "RPBE single point, in our DFT code, 2 runs (48 to 72 atoms): 410 to 891 s each on 16 vCPUs (Intel Xeon).", "PBEsol single point, in our DFT code (120 atoms): 411 s on 32 vCPUs (AMD EPYC).", "RPBE single point, in our DFT code (120 atoms): 402 s on 32 vCPUs (AMD EPYC).", "r²SCAN transmission in our DFT code (240 atoms): 1,269 s on 32 vCPUs (AMD EPYC).", "PBEsol transmission in our DFT code (240 atoms): 1,317 s on 32 vCPUs (Intel Xeon).", "LAK transmission in our DFT code (240 atoms): 149 s on one H100.", "r²SCAN transmission in our DFT code, 2 runs (240 atoms): 102 s each on one H100."]}